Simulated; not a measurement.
{"formula": "RbAgC2", "space_group": "P4/mmm", "property": "Bader charges", "method": {"name": "r²SCAN, with Bader's analysis of the density", "program": "our DFT code", "known_error": "In our tests on over 100 crystals, our DFT code's and VASP's mean charges of an element differed by 0.01 e in the median, and by about 0.3 e at most, in perchlorates, where our DFT code's match a calculation with all the electrons."}, "notes": ["A Bader charge is not an oxidation state: in a salt it's usually smaller, and in an alloy it also counts how the atoms share the space.", "Our own script averages the atoms' charges, and gives any maximum of the density on a bond between two like atoms of a non-metal or metalloid to those atoms.", "The remaining notes are on the crystal's structure and ground state.", "In an intermetallic compound, boride, carbide or silicide of a transition metal, the gap in r²SCAN can be too wide as well as too narrow."], "structure": {"cell": {"a": 4.497, "c": 5.293}, "sites": [["Rb", "1a", 0, 0, 0], ["Ag", "1d", 0.5, 0.5, 0.5], ["C", "2h", 0.5, 0.5, 0.1171]], "relaxed_in": "r²SCAN", "starting_structure": "a calculated one from the Materials Cloud three-dimensional crystals database, as copied in the data set Massive Atomic Diversity"}, "values": {"mean_charges_e": {"Rb": 0.84, "Ag": 0.27, "C": -0.56}, "mean_basin_volumes_Å3": {"Rb": 30.2, "Ag": 37.3, "C": 18.3}}, "ground_state": {"method": "r²SCAN", "program": "our DFT code", "energy_above_hull_meV_per_atom": 359, "magnetic_order": "none"}, "notes_on_the_results": {"notes": ["The basins leave out 3% of the cell, where the density is under 0.001 electrons per bohr³."]}, "run_times": {"this_property": ["Our DFT code, r²SCAN single point with Bader charges (4 atoms, 360 k-points): 5 s on 4 vCPUs (AMD EPYC)."]}}